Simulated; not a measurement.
{"formula": "CaFe2As2", "space_group": "I4/mmm", "property": "altermagnetism and spin splitting", "method": {"name": "r²SCAN", "program": "dft", "known_error": "Its classing of a given order agreed with a second analysis for all 137 antiferromagnets in our tests, so it is as sure as the calculated order and structure."}, "notes": ["These values belong to the calculated collinear order, which may well not be the real one, and another order would have others.", "In the calculated order, spins are opposed in half of the Fe–Fe pairs at 2.75 Å and in all at 3.90 Å. The real crystal's pattern can be another.", "The remaining notes are on the crystal's structure and ground state.", "r²SCAN puts the magnetic metals Cr, Fe and Co too low in energy beside many of their compounds, so one that has been made can seem unstable, most of all where that element is among its competing phases.", "In square sheets of Fe in tetrahedra, r²SCAN gives moments that are too large, and often a gap. Real crystals with such sheets are mostly metals, with smaller moments or, as in FeSe and LiFeAs, no magnetic order.", "r²SCAN can give a metal moments that are too large, or that the real one lacks, and can choose the wrong order."], "caution": "The crystal's structure or ground state is in some doubt; see the notes after the results.", "structure": {"cell": {"a": 3.896, "c": 12.244}, "sites": [["Ca", "2a", 0, 0, 0], ["Fe", "4d", 0, 0.5, 0.25], ["As", "4e", 0, 0, 0.3672]], "relaxed_in": "r²SCAN", "starting_structure": "a calculated one from the Materials Project"}, "values": {"is_altermagnet": false, "largest_spin_moment_within_a_sphere_μB": 2.8}, "measured": ["Measured: ordered moment 0.8 μB (for Fe)."], "ground_state": {"method": "r²SCAN", "program": "dft", "energy_above_hull_meV_per_atom": 7, "magnetic_order": "antiferromagnetic"}, "notes_on_the_results": {"notes": ["It isn't an altermagnet, since a translation takes one spin's atoms to the other's, which makes the two spins' bands the same at every k-point. None of the orders that were searched is one.", "The remaining notes are on the crystal's structure and ground state.", "In its magnetic order, a distortion strains the crystal by up to 2.1%, which is averaged out in the structure that is given."]}}